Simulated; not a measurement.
{"formula": "Ir2CuB2", "space_group": "I4/mmm", "property": "Bader charges", "method": {"name": "r²SCAN, with Bader's analysis of the density", "program": "our DFT code", "known_error": "In our tests on over 100 crystals, our DFT code's and VASP's mean charges of an element differed by 0.01 e in the median, and by about 0.3 e at most, in perchlorates, where our DFT code's match a calculation with all the electrons."}, "notes": ["A Bader charge is not an oxidation state: in a salt it's usually smaller, and in an alloy it also counts how the atoms share the space.", "Our own script averages the atoms' charges, and gives any maximum of the density on a bond between two like atoms of a non-metal or metalloid to those atoms.", "Electrons between the atoms, as in an electride, count as an atom's unless the density has a maximum there.", "The values leave out spin–orbit coupling."], "values": {"mean_charges_e": {"Ir": -0.53, "Cu": 0.15, "B": 0.46}, "mean_basin_volumes_Å3": {"Ir": 16.2, "Cu": 10.7, "B": 5.5}}, "structure": {"cell": {"a": 2.904, "c": 12.837}, "sites": [["Ir", "4e", 0, 0, 0.3714], ["Cu", "2a", 0, 0, 0], ["B", "4d", 0, 0.5, 0.25]], "relaxed_in": "r²SCAN", "starting_structure": "a calculated one from the Alexandria database"}, "ground_state": {"method": "r²SCAN", "program": "our DFT code", "energy_above_hull_meV_per_atom": 33, "magnetic_order": "none"}, "run_times": {"this_property": ["Our DFT code, r²SCAN single point with Bader charges (5 atoms, 1,600 k-points): 13 s on 4 vCPUs (AMD EPYC)."]}}